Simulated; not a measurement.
{"formula": "La2Ir2Pt2P3", "space_group": "I-4m2", "property": "orbital make-up of the electronic states", "method": {"name": "r²SCAN, with Löwdin's projections of the states", "program": "our DFT code", "known_error": "In our tests on 61 crystals, our DFT code and VASP agreed within 0.05 eV on a centre and 1 point on a share nine times in ten, but another choice of orbitals often changes a share by 10 to 60% of itself, and typically moves a centre by 0.1 eV, or by 0.3 for an early metal's d and 0.7 for a metal's p."}, "notes": ["Our DFT code projects the states on free atoms' orbitals, made orthogonal by Löwdin's method, and our own script averages over energy, so counts and shares are approximate.", "A shell's centre is the mean energy of the middle 80% of its filled states, over all its element's atoms, and its marks are the means around their 10% and 90% points. Its count includes its share of the bonds, so a formally empty shell has one too.", "Energies are from the Fermi level, and states are counted down to −12 eV, or −17 for La 5d and P 3p. A shell may have gaps between its marks, so its centre is a mean and needn't be a level. Weight in a distant band can pull a mark far out, and the centre too.", "Densities of states are of both spins, and are converged to about 5%, except beside narrow peaks and in dips. Those at the Fermi level are averaged over about 0.1 eV, so beside a steep edge they take in its tail.", "The rest of the states lies in shells that aren't named, such as most elements' outer s, or in no orbital, as between the atoms. Most metals' empty p shells aren't projected on, so their neighbours' counts and shares take in part of that weight.", "The d shell of La is wide enough to take in part of the neighbours' states, so its weight in the filled states and at the Fermi level can be too high.", "The f shell of La is empty in the free atom, so its count is mixed in from other states, and its weight in the filled states and at the Fermi level depends much on the projection.", "These states are calculated without spin–orbit coupling, which would split Ir 5d and Pt 5d."], "structure": {"cell": {"a": 4.11, "c": 19.513}, "sites": [["La", "4e", 0, 0, 0.1272], ["Ir", "4f", 0, 0.5, 0.501], ["Pt", "4e", 0, 0, 0.3073], ["P", "2c", 0, 0.5, 0.25], ["P", "4e", 0, 0, 0.4293]], "relaxed_in": "r²SCAN", "starting_structure": "a calculated one, made by putting other elements into a structure from the Materials Project or the Crystallography Open Database and relaxing it with the learned potential PET-OMat"}, "values": {"filled_shells": {"La 5d": {"electrons_per_atom": 2.2, "centre_eV": -3.58, "lower_mark_eV": -9.0, "upper_mark_eV": -0.7}, "La 4f": {"electrons_per_atom": 0.2, "centre_eV": -2.55, "lower_mark_eV": -5.6, "upper_mark_eV": -0.5}, "Ir 5d": {"electrons_per_atom": 7.8, "centre_eV": -3.58, "lower_mark_eV": -6.3, "upper_mark_eV": -1.6}, "Pt 5d": {"electrons_per_atom": 8.8, "centre_eV": -3.99, "lower_mark_eV": -6.2, "upper_mark_eV": -2.3}, "P 3p": {"electrons_per_atom": 3.5, "centre_eV": -5.08, "lower_mark_eV": -7.5, "upper_mark_eV": -1.4}}, "states_at_the_fermi_level_per_eV_per_atom": 0.43, "mean_states_per_eV_per_atom_in_ranges_from_the_fermi_level": {"−1.5 to 0 eV": 0.37, "−0.3 to 0 eV": 0.3, "0 to 0.3 eV": 0.4, "0 to 1.5 eV": 0.36}, "shares_at_the_fermi_level_percent": {"La 5d": 34, "P 3p": 19, "Ir 5d": 18, "Pt 5d": 13, "La 4f": 5, "the rest": 11}, "states_at_the_fermi_level_per_eV_per_atom_of_its_element": {"La 5d": 0.66, "La 4f": 0.092, "Ir 5d": 0.35, "Pt 5d": 0.25, "P 3p": 0.25}}, "ground_state": {"method": "r²SCAN", "program": "our DFT code", "energy_above_hull_meV_per_atom": 0, "magnetic_order": "none"}, "notes_on_the_results": {"notes": ["Within 1.5 eV of the Fermi level the density of states, per eV and atom and averaged over about 0.1 eV, is highest (0.79) at the lower end of that range. Within 1.5 eV of the Fermi level it is lowest (0.18) at −0.50 eV."]}, "run_times": {"this_property": ["Our DFT code, r²SCAN single point with density of states (9 atoms, 9×9×9 k-mesh, 16×16×16 k-mesh for the density of states): 37 s on 16 vCPUs (AMD EPYC)."]}}